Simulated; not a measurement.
{"formula": "Ca2MnTa2O8", "space_group": "C2/c", "property": "orbital make-up of the electronic states", "method": {"name": "r²SCAN+U (U = 1.7 eV on Mn), with Löwdin's projections of the states", "program": "our DFT code", "known_error": "In our tests on eleven compounds of Cr to Ni, VASP's U, which acts on other orbitals than our DFT code's, gave the d states 1 to 9 points more of the valence edge, in one made the lowest empty state another band's, and moved the d states' centre up by up to 0.4 eV and the anion's p down by up to 0.6 in the five where those were compared, while another choice of orbitals often changes a share by 10 to 60% of itself."}, "notes": ["Our DFT code projects the states on free atoms' orbitals, made orthogonal by Löwdin's method, and our own script averages over energy, so counts and shares are approximate.", "A shell's centre is the mean energy of the middle 80% of its filled states, over all its element's atoms, and its marks are the means around their 10% and 90% points. Its count includes its share of the bonds, so a formally empty shell has one too.", "What a shell has below the lowest energy that is counted, as in the 2s bands of N, O and F, is left out, so its count can be short.", "Energies are from the valence-band top, and states are counted down to −12 eV. A shell may have gaps between its marks, so its centre is a mean and needn't be a level. Weight in a distant band can pull a mark far out, and the centre too.", "The U lowers the filled states of the shell that it acts on and raises the empty ones, so these figures depend on its size.", "The shares of the highest filled and the lowest empty state are means over any states that are degenerate with them. Those within 0.3 eV can differ, since a flatter band nearby can outweigh that state.", "The rest of the states lies in shells that aren't named, such as most elements' outer s, or in no orbital, as between the atoms. Most metals' empty p shells aren't projected on, so their neighbours' counts and shares take in part of that weight.", "The empty d shell of Ca is projected on for the shares, and not for the counts.", "The d shell of Ca is wide enough to take in part of the neighbours' states, so its weight in the filled states can be too high.", "These states are calculated without spin–orbit coupling, which would split Ta 5d.", "The remaining notes are on the crystal's structure and ground state.", "In our tests on oxides of divalent Mn or Ni, the gap in r²SCAN with a U was mostly too narrow, by up to 1.8 eV.", "r²SCAN+U can choose the wrong magnetic order, or give one to a crystal that really has none."], "values": {"filled_shells": {"Mn 3d": {"electrons_per_atom": 5.1, "centre_eV": -2.27, "lower_mark_eV": -4.6, "upper_mark_eV": -0.3}, "Ta 5d": {"electrons_per_atom": 2.4, "centre_eV": -4.58, "lower_mark_eV": -5.6, "upper_mark_eV": -2.6}, "O 2p": {"electrons_per_atom": 5.1, "centre_eV": -3.25, "lower_mark_eV": -5.3, "upper_mark_eV": -1.6}}, "shares_within_0.3_eV_of_the_valence_band_top_percent": {"Mn 3d": 50, "O 2p": 39, "Ta 5d": 6, "Ca 3d": 1, "the rest": 5}, "shares_within_0.3_eV_of_the_conduction_band_bottom_percent": {"Ta 5d": 71, "O 2p": 17, "Ca 3d": 4, "Mn 3d": 3, "the rest": 6}, "shares_of_the_highest_filled_state_percent": {"Mn 3d": 48, "O 2p": 43, "Ta 5d": 5, "Ca 3d": 1, "the rest": 4}, "shares_of_the_lowest_empty_state_percent": {"Ta 5d": 69, "O 2p": 16, "Mn 3d": 5, "Ca 3d": 4, "the rest": 6}}, "structure": {"cell": {"a": 18.979, "b": 6.353, "c": 5.442, "beta": 91.67}, "sites": [["Ca", "8f", 0.2093, 0.1742, 0.2446], ["Mn", "4e", 0, 0.1422, 0.25], ["Ta", "8f", 0.1136, 0.3528, 0.7529], ["O", "8f", 0.0586, 0.1519, 0.5898], ["O", "8f", 0.0717, 0.3785, 0.0847], ["O", "8f", 0.1829, 0.438, 0.4954], ["O", "8f", 0.1856, 0.155, 0.8429]], "relaxed_in": "r²SCAN+U (U = 1.7 eV on Mn)", "starting_structure": "a calculated one from the Materials Project"}, "ground_state": {"method": "r²SCAN+U", "program": "our DFT code", "energy_above_hull_meV_per_atom": 78, "magnetic_order": "antiferromagnetic"}, "run_times": {"this_property": ["Our DFT code, r²SCAN+U single point with density of states, 2 runs (52 atoms, 45 k-points, 300-point k-mesh for the density of states, spin-polarised): 5.9 to 6.0 min each on 16 vCPUs (AMD EPYC).", "Of these, the runs added for the analysis of the shells (methods run: r²SCAN+U) used 94 vCPU-minutes.", "Of these, the runs added for the analysis of the band edges (methods run: r²SCAN+U) used 96 vCPU-minutes.", "A calculation may also rest on runs that weren't added for it."]}}